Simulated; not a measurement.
{"property": "capture of carriers at a defect's level", "host": "α-quartz SiO₂", "formula": "SiO2", "space_group": "P3_221", "defect": "C on a site of O next to an interstitial Na", "symbol": "C_O–Na_i", "level": "(+1/0)", "method": "Every value is calculated by DFT, and not measured, in our plane-wave PAW DFT code. Each is under its method's name: the screened hybrid HSE06; DD-r²SCAN, which is r²SCAN with a share of 1/ε∞ = 0.417 of unscreened exact exchange; the middle-range hybrid HISS; or plain r²SCAN, whose gap is too narrow. The cell has 144 sites, on r²SCAN's lattice, with one mean-value k-point and smooth cutoffs centred on 510 eV (HSE06 and HISS) and 540 eV (DD-r²SCAN and r²SCAN). Each charge's start came from a search of many sites, shapes and spins in r²SCAN and HSE06, on an earlier build. HSE06 relaxed those starts. To find two states that a downhill path joins, one charge's structure is then given the other charge and relaxed. Each method relaxed both states at those spins, and followed each along the line through the minima, with closed shells kept unpolarised. Lower electronic states were searched for at both minima's structures, and not at the other points. The points take a looser SCF tolerance than the default, which moved a test's energy by under 0.2 meV. Where the carrier leaves its orbital on the defect, the difference of the two curves is extended as a straight line. Levels have Kumagai and Oba's correction (Phys. Rev. B 89, 195205), and count from that method's own band edges. The ions beyond the cell are added, as a second vibration that a point charge displaces, to the relaxation energies, Huang–Rhys factors, light, barriers and cross-sections. Cross-sections follow Alkauskas, Yan and Van de Walle (Phys. Rev. B 90, 075202), on each method's anharmonic curves. All take HSE06's electron–phonon coupling with the bands within 26 meV of the edge, uncorrected for the cell's charge, and a point charge's Sommerfeld factor at HSE06's harmonic mean mass. That analysis is by our own code. There is no spin–orbit coupling, dispersion term, vibrational entropy or narrowing of the gap by vibrations.", "lab_check": {"result": "This kind missed most of the marks that were set before it was compared with measurements. Only its levels passed. The figures are HSE06's, mostly for Si, Ge and GaN, and no gate oxide or silicon nitride was checked.", "levels": "Passed in HSE06 and DD-r²SCAN, and missed in the other two. 55 of 57 were found, and missed by 0.13 eV on average (10% of the gap), and by up to 0.67. DD-r²SCAN's missed by 0.13, HISS's by 0.18 and r²SCAN's by 0.28. Differences within a host missed by 0.14 eV, which is 90% of their mean size, though those over 0.2 eV had the right sign in 93% of pairs. The only three in oxides (Ga₂O₃ and ZnO) were all about 0.4 eV too shallow (34 to 71% of their depth). HSE06's gaps of GaN and AlN are 8% too narrow, and the other hybrids' 5 to 16% too wide. Oxides' gaps may be further off.", "relaxation_energies": "Missed. 20 were too large by 0.17 eV on average (53% of the measured mean), as an offset and not a factor, and the other hybrids' were larger still. In GaN about 0.07 eV of that comes from how the measured ones are defined. Changes within a host were good to 28%, and those over 0.1 eV had the right sign in 96% of pairs. Ten phonon energies were 37% too low, largely as they leave out the ions beyond the cell.", "light": "Missed. All 16 energies were too low, by 0.45 eV on average (17%; DD-r²SCAN's missed by 12% and HISS's by 11%) and by up to 1.3 in ZnO, though changes over 0.2 eV within a host all had the right sign. Ten widths in GaN were within 11% on average, but their order was unreliable.", "cross_sections": "Missed badly. 30 of 44 got a value. The 16 that release under three times their relaxation energy were off by a median factor of 10, and by up to 10⁵. The other 14 were off by a median factor of about 6,000, and by up to 10¹⁰ or more, nearly all too low, as were all 7 at attractive centres.", "barriers": "Missed. The cross-sections' own had a value for only 11, which missed by 0.02 eV on average, or as much as their size. Of the 16 classical barriers on the curves, 8 were under 0.1 eV, and the rest were 0.12 to 2.3 eV. So a high barrier or a small cross-section here doesn't show that the real capture is slow."}, "known_error": "A random sample, of 69 levels of 25 defects, was repeated in HSE06 in a cell about twice as large, at one k-point. In gaps over 2 eV the levels moved by 0.3% of the gap on average, the relaxation energies by 1.5% of their mean and the barriers by 5% of theirs. In narrower gaps those were 1.3%, 7% and 27%, the last mostly in a few cases. Cross-sections typically moved under twofold, but at worst by over 10⁵ (in Ge). By the later, fuller set of those repeats, about one in nine distances between the minima, and one in seven Huang–Rhys factors, moved by 10% or more. Searching 26 crossings in all coordinates changed their barriers by about 20% of their mean, and lowered 5 by over 0.1 eV. In a small cell, VASP's HSE06 repeated 172 sums of the two relaxation energies to 0.3% of their mean in the wider gaps, and to 0.5% in the narrower. In one more it ended in another electronic state, and was 55% higher. A barrier that rests on an extended curve is rough. Searching 61 defects again, with three times the random moves, found a lower state at 7 of their 183 stable charges (4%).", "definitions": "Q is the mass-weighted distance along the straight line from the higher charge's minimum (x = 0) to the lower's (x = 1). A charge's relaxation energy is its energy at the other's structure above its own minimum. Its phonon energy is from the cell's curvature along Q about that minimum, and its Huang–Rhys factor counts the phonons in its relaxation. A barrier on the curves is the least classical energy at which the two states meet, with the carrier at its band's edge. Tunnelling or a crossing off the line can make a real activation energy far lower, and a repulsive centre's field adds to it. Marcus's is (released − λ)²/4λ, for the mean relaxation energy λ, where the two are within twofold. A capture is inverted if it releases more than the final charge's relaxation energy. Light's energies are vertical ones, between the level and that band's edge. They're given where they lie in the gap and both charges keep the carrier on the defect, and don't show that it glows. A width is at half height, for a Gaussian. It takes one vibration along the line for all those in the cell, and so is narrower than they would give wherever soft and stiff ones both take part. A cross-section is for direct capture by many phonons alone, into one final structure, and is the coefficient over √(3kT/m), with the density-of-states mass. It leaves out capture through excited or hydrogen-like states, other vibrations, Auger capture and light, so a real one can be far larger. The carrier is taken to be in its band, though many oxides trap holes by themselves. A host's atom between the sites, with an empty site beside it, has sometimes just swung aside by about 1 Å, with its bonds whole. A small v is a vacancy.", "notes_with_values_in_HSE06_unless_they_name_another_method": ["Some of these results are doubtful; see the notes after them."], "band_gap_eV": {"HSE06": 7.82, "DD-r²SCAN": 10.58, "HISS": 8.97, "r²SCAN": 6.61}, "level_above_valence_band_eV": {"HSE06": 2.06, "DD-r²SCAN": 3.96, "HISS": 2.79, "r²SCAN": 1.2}, "distance_between_the_minima_u½Å": {"HSE06": 8.45, "DD-r²SCAN": 6.77, "HISS": 8.19, "r²SCAN": 9.72}, "longest_move_of_an_atom_Å": {"HSE06": 1.5, "DD-r²SCAN": 1.22, "HISS": 1.43, "r²SCAN": 1.73}, "part_of_each_relaxation_energy_from_ions_beyond_the_cell_eV": 0.33, "states": [{"charge": 1, "net_spin_μB": 2, "structure_in_HSE06": "One Si lies between the sites, with 3 O at 1.60 to 1.64 Å and 1 C at 1.84 Å. One C lies 0.36 Å from a 2-fold site of O, with 3 Si at 1.82 to 1.84 Å. One Na lies between the sites, with 7 O at 2.16 to 2.80 Å. A 4-fold site of Si is empty, 1.42 Å from the Si, 3.25 Å from the C and 2.15 Å from the Na.", "relaxation_energy_eV": {"HSE06": 1.38, "DD-r²SCAN": 1.54, "HISS": 1.53, "r²SCAN": 1.1}, "phonon_energy_meV": {"HSE06": 23, "DD-r²SCAN": 24, "HISS": 23, "r²SCAN": 23}, "Huang_Rhys_factor": {"HSE06": 49.0, "DD-r²SCAN": 54.0, "HISS": 55.0, "r²SCAN": 36.0}}, {"charge": 0, "net_spin_μB": 1, "structure_in_HSE06": "One Si lies between the sites, with 3 O at 1.60 to 1.65 Å and 1 C at 1.85 Å. One C lies 0.37 Å from a 2-fold site of O, with 3 Si at 1.82 to 1.85 Å. One Na lies between the sites, with 4 O at 2.06 to 2.35 Å. A 4-fold site of Si is empty, 1.40 Å from the Si, 3.25 Å from the C and 2.16 Å from the Na.", "relaxation_energy_eV": {"HSE06": 1.44, "DD-r²SCAN": 1.53, "HISS": 1.51, "r²SCAN": 1.3}, "phonon_energy_meV": {"HSE06": 19, "DD-r²SCAN": 21, "HISS": 19, "r²SCAN": 19}, "Huang_Rhys_factor": {"HSE06": 62.0, "DD-r²SCAN": 60.0, "HISS": 65.0, "r²SCAN": 54.0}}], "electron_capture": {"reaction": "C_O–Na_i(+1) + e⁻ → C_O–Na_i(0)", "centre": "attractive", "energy_released_eV": {"HSE06": 5.76, "DD-r²SCAN": 6.62, "HISS": 6.18, "r²SCAN": 5.41}, "barrier_rests_on_an_extended_curve_in": "HSE06, HISS and r²SCAN", "barrier_on_the_curves_eV": {"HSE06": "over 2.5", "DD-r²SCAN": "over 2.5", "HISS": "over 2.5", "r²SCAN": "over 2.5"}, "Marcus's_barrier_eV": {"HSE06": "over 2.5", "DD-r²SCAN": "over 2.5", "HISS": "over 2.5", "r²SCAN": "over 2.5"}, "emitted_light_eV": {"HSE06": 4.32, "DD-r²SCAN": 5.1, "HISS": 4.67, "r²SCAN": 4.11}, "its_width_at_0_K_eV": {"HSE06": 0.53, "DD-r²SCAN": 0.56, "HISS": 0.54, "r²SCAN": 0.51}, "absorbed_light_that_frees_the_carrier_eV": {"HSE06": 7.14, "DD-r²SCAN": 8.17, "HISS": 7.71, "r²SCAN": 6.5}, "doubts_on_the_cross_section": "In HSE06 the capture releases over three times its relaxation energy, where one vibration gives far too little, and other routes usually take over. An attractive centre often captures much faster through its hydrogen-like states.", "direct_multiphonon_cross_section_at_300_K_cm²": {"HSE06": "under 1e-24", "HISS": "under 1e-24", "r²SCAN": "under 1e-24"}, "in_HSE06": {"coupling_eV_per_u½Å": 0.009, "coupling_taken_at": "C_O–Na_i(0)", "Sommerfeld_factor_at_300_K": 25.0}}, "hole_capture": {"reaction": "C_O–Na_i(0) + h⁺ → C_O–Na_i(+1)", "centre": "neutral", "energy_released_eV": {"HSE06": 2.06, "DD-r²SCAN": 3.96, "HISS": 2.79, "r²SCAN": 1.2}, "barrier_on_the_curves_eV": {"DD-r²SCAN": "not found, as too few points count", "r²SCAN": 0.01}, "Marcus's_barrier_eV": {"HSE06": 0.07, "DD-r²SCAN": 0.96, "HISS": 0.27, "r²SCAN": 0.0}, "emitted_light_eV": {"HSE06": 0.68, "DD-r²SCAN": 2.42, "HISS": 1.26, "r²SCAN": 0.1}, "its_width_at_0_K_eV": {"HSE06": 0.49, "DD-r²SCAN": 0.52, "HISS": 0.5}, "absorbed_light_that_frees_the_carrier_eV": {"HSE06": 3.5, "DD-r²SCAN": 5.48, "HISS": 4.3, "r²SCAN": 2.5}, "doubts_on_the_cross_section": "With the coupling at C_O–Na_i(0) instead, HSE06 gives 2.5e-18 cm².", "direct_multiphonon_cross_section_at_300_K_cm²": {"HSE06": 4e-16, "HISS": 8.9e-19, "r²SCAN": 7.9e-15}, "its_range_among_the_hybrids_in_decades": 2.7, "in_HSE06": {"coupling_eV_per_u½Å": 0.007, "coupling_taken_at": "C_O–Na_i(+1)", "Sommerfeld_factor_at_300_K": 1.0, "coefficient_at_300_K_cm³_per_s": 2.3e-09, "cross_section_cm²": {"150 K": 5.3e-16, "450 K": 4e-16}, "its_activation_energy_near_300_K_eV": -0.01}}, "agreement_between_methods": {"the_level_lies": {"in the gap's lower half": "HSE06, DD-r²SCAN, HISS and r²SCAN"}, "the_lower_barrier_on_the_curves_is": {"the hole's": "HSE06, HISS and r²SCAN"}, "the_electron's_capture_is": {"inverted": "HSE06, DD-r²SCAN, HISS and r²SCAN"}, "the_hole's_capture_is": {"inverted": "HSE06, DD-r²SCAN, HISS and r²SCAN"}, "range_of_λ_among_the_hybrids_as_percent_of_its_mean": 8}, "atoms_in_HSE06": {"orbital_that_takes_the_carrier": "By Löwdin's projections at x = 0.5 and one k-point, which can make like atoms differ, it has 83% on O4 (mostly p) and 5% on O9 (mostly p), and 1% on the half of the atoms that is furthest from the defect.", "bonds_and_near_distances_that_change_most_Å_from_+1_to_0": ["O6–Na1 2.520 → 4.091", "O7–Na1 2.587 → 3.755", "O8–Na1 3.228 → 2.248", "O5–Na1 2.515 → 3.458", "O2–Na1 2.802 → 3.668", "O4–Na1 2.296 → 2.063"], "columns": "atom | place at x = 0, in Å from the defect's middle | move to x = 1, in Å | moments at x = 0 and 1, in μB | Bader charges likewise", "nearest_atoms": ["C1 | -0.31 -2.01 -1.21 | 0.02 0.04 -0.03 | 0.64 0.65 | -2.22 -2.23", "Na1 | 0.10 2.36 0.20 | -1.11 -0.21 0.99 | 0.01 0.00 | 0.89 0.88", "Si1 | 0.02 -0.71 0.05 | 0.05 0.05 -0.04 | 0.08 0.07 | 3.24 3.25", "O1 | -0.31 -1.21 1.53 | -0.04 -0.02 -0.09 | 0.02 0.02 | -1.67 -1.68", "O2 | 1.50 -0.06 0.10 | 0.09 -0.10 -0.09 | 0.02 0.01 | -1.67 -1.67", "O3 | -0.95 0.55 -0.35 | 0.05 0.06 -0.05 | 0.00 0.00 | -1.68 -1.68", "Si2 | 0.19 -3.70 -0.77 | 0.02 0.04 -0.02 | 0.07 0.07 | 3.26 3.26", "Si3 | -1.32 -1.58 -2.68 | -0.01 0.01 0.00 | 0.07 0.07 | 3.26 3.25", "O4 | 0.15 1.60 2.36 | 0.32 -0.26 0.02 | 0.86 0.00 | -0.87 -1.62", "O5 | 2.01 3.26 1.56 | 0.23 -0.05 0.12 | 0.00 0.00 | -1.68 -1.68", "O6 | 2.01 2.00 -1.41 | 0.09 -0.01 -0.06 | 0.00 0.00 | -1.68 -1.67", "O7 | 0.27 3.80 -1.95 | -0.04 -0.05 -0.03 | 0.00 0.00 | -1.68 -1.68", "O8 | -2.70 3.21 1.57 | -0.20 0.09 0.01 | 0.00 0.00 | -1.68 -1.68", "O9 | 0.33 3.83 3.50 | 0.07 -0.05 -0.10 | 0.04 0.00 | -1.66 -1.69"]}, "curves_in_HSE06": {"columns": "x | Q in u½Å | the cell's energy in eV above its own minimum, of C_O–Na_i(+1) | of C_O–Na_i(0). Brackets mark a point that the curve leaves out, as one charge's electrons are changing their state there or before it, and a dash one that wasn't obtained.", "points": ["-0.54 | -4.54 | 2.706 | –", "-0.44 | -3.72 | 1.487 | (3.652)", "-0.32 | -2.74 | 0.664 | (2.629)", "-0.20 | -1.66 | 0.205 | 1.871", "0.00 | 0.00 | 0.000 | 1.110", "0.10 | 0.84 | 0.038 | 0.867", "0.20 | 1.69 | 0.137 | 0.692", "0.30 | 2.53 | 0.273 | 0.565", "0.40 | 3.38 | 0.424 | 0.466", "0.50 | 4.22 | 0.568 | 0.377", "0.60 | 5.07 | 0.691 | 0.286", "0.70 | 5.91 | 0.789 | 0.191", "0.80 | 6.76 | 0.869 | 0.099", "0.90 | 7.60 | 0.948 | 0.028", "1.00 | 8.45 | 1.049 | 0.000", "1.20 | 10.14 | 1.399 | 0.147", "1.40 | 11.79 | 2.023 | 0.623", "1.58 | 13.37 | 2.919 | 1.410", "1.78 | 15.01 | (4.277) | 2.674"]}, "host_crystal": {"primitive_cell_Å": ["4.9192 0.0000 0.0000", "-2.4596 4.2602 0.0000", "0.0000 0.0000 5.4160"], "supercell_matrix": [[-2, 1, 0], [-2, -3, 0], [2, 1, 2]], "nearest_image_Å": 13, "means_over_directions_in_r²SCAN": {"optical_permittivity": 2.4, "static_permittivity": 4.5, "mean_longitudinal_optical_phonon_meV": 124}, "masses_of_one_band_and_valley_in_HSE06": {"electron": {"density_of_states": 0.49, "harmonic_mean": 0.49}, "hole": {"density_of_states": 4.2, "harmonic_mean": 3.0}}}, "notes_on_the_results": {"notes_with_values_in_HSE06_unless_they_name_another_method": ["This C_O–Na_i(+1) lies 1.45 eV above the lowest that was found at that charge, and so is metastable. The level between the two charges' lowest states is at 3.51 eV from the valence band's edge.", "At the other charge's structure C_O–Na_i(+1) has a lower electronic state than the one whose values are given: by 0.07 eV in HSE06 (net spin 1.4 μB) and 0.17 eV in r²SCAN (net spin 1.2 μB).", "In the search for starts this pair at +1 lay above its separated parts at every Fermi level, so there it isn't bound, and would last only while they can't move.", "In HSE06, DD-r²SCAN, HISS and r²SCAN an atom moves by over 0.6 Å, so one straight vibration describes the change only roughly.", "In DD-r²SCAN an atom ended over 0.25 Å from its start, so the values are for another structure than HSE06's.", "A level that involves a strongly relaxed state can depend on the cell. "]}, "run_times": ["HSE06 relaxation and search for lower electronic states in our DFT code, 4 runs (145 atoms): 19 to 34 s each on one H100.", "HSE06 in our DFT code: both charges' relaxations, the points of both curves, and the searches for lower electronic states (145 atoms): 269 s on one H100.", "HSE06 relaxation of the perfect supercell, and band edges in the primitive cell, in our DFT code (144 atoms): 15 s on one H200.", "HSE06 electron–phonon couplings with the band edges in our DFT code (145 atoms): 154 s on one H100.", "DD-r²SCAN in our DFT code: both charges' relaxations, the points of both curves, and the searches for lower electronic states (145 atoms): 360 s on one H100.", "DD-r²SCAN relaxation of the perfect supercell, and band edges in the primitive cell, in our DFT code (144 atoms): 14 s on one H200.", "HISS in our DFT code: both charges' relaxations, the points of both curves, and the searches for lower electronic states (145 atoms): 405 s on one H100.", "HISS relaxation of the perfect supercell, and band edges in the primitive cell, in our DFT code (144 atoms): 24 s on one H200.", "r²SCAN in our DFT code: both charges' relaxations, the points of both curves, and the searches for lower electronic states (145 atoms): 1,256 s on 32 vCPUs (AMD EPYC 9755).", "r²SCAN relaxation of the perfect supercell, and band edges in the primitive cell, in our DFT code (144 atoms): 10 s on 32 vCPUs (AMD EPYC)."]}